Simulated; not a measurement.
{"formula": "Mn3OF5", "space_group": "C2/m", "property": "band gap", "method": {"name": "HSE06, without phonons or spin–orbit coupling", "program": "dft", "known_error": "In our tests HSE06 and r²SCAN disagreed on which magnets are half-metals, as on Co₂MnSi and Co₂FeSi, and we have no test of one spin's gap against measurement."}, "notes": ["HSE06 exaggerates a metal's splitting of the spins, and can make a half-metal of one that really has no such gap, or no moments.", "The calculation keeps the crystal's symmetry, so it could miss a gap that needs orbitals or charges to order, or atoms to pair.", "The remaining notes are on the crystal's structure and ground state.", "r²SCAN+U can choose the wrong magnetic order, or give one to a crystal that really has none."], "caution": "The crystal's structure or ground state is in some doubt; see the notes after the results.", "structure": {"cell": {"a": 6.677, "b": 6.883, "c": 9.671, "beta": 90.55}, "sites": [["Mn", "2a", 0, 0, 0], ["Mn", "2d", 0, 0.5, 0.5], ["Mn", "4i", 0.0008, 0, 0.3223], ["Mn", "4i", 0.4648, 0, 0.1625], ["O", "4i", 0.1707, 0, 0.1563], ["F", "4g", 0, 0.2949, 0], ["F", "4i", 0.1897, 0, 0.5069], ["F", "4i", 0.2233, 0, 0.8393], ["F", "8j", 0.0151, 0.3031, 0.6679]], "relaxed_in": "r²SCAN+U (U = 1.7 eV on Mn)", "starting_structure": "a calculated one from the Materials Project"}, "values": {"band_gap_eV": 0.0, "gap_of_one_spin_eV": 6.41, "sizes_of_the_largest_moments_within_atomic_spheres_μB": {"Mn": 4.23}}, "ground_state": {"method": "r²SCAN+U", "program": "dft", "energy_above_hull_meV_per_atom": 41, "band_gap_eV": 0.0, "magnetic_order": "ferromagnetic", "kind_of_order_is_decided_in_this_method": false}, "notes_on_the_results": {"notes": ["The valence and conduction bands overlap, by at least 0.42 eV.", "It is a half-metal in HSE06: the minority spin has a gap of 6.41 eV, with the Fermi level about 3.0 eV above the gap's lower edge.", "In r²SCAN+U it is a half-metal too.", "The remaining notes are on the crystal's structure and ground state.", "Another structure of this formula, one from the Materials Project in space group C2/m too but with its atoms arranged differently, lies 20 meV per atom below the crystal.", "The magnetic order is undecided, since the lowest states are too close to rank with confidence.", "The gap depends on the order: in r²SCAN+U and on the same k-points, another state, with a net moment of 9.0 μB per formula unit, has a gap of 0.21 eV.", "The crystal comes out as a metal with its U, which suits insulators: a U favours moments, and an order of charges or orbitals that would open a gap can be missed."]}, "run_times": {"this_property": ["HSE06 single point with band energies, 2 runs (18 atoms, 64 k-points, bands at 6 k-points, spin-polarised): 60 to 78 s each on 16 vCPUs.", "PBEsol+U single point, 2 runs (18 atoms, 16 k-points, spin-polarised): 8 to 10 s each on 4 vCPUs (Intel Xeon).", "PBEsol+U search for the lowest filling of the orbitals (18 atoms, 16 k-points, spin-polarised, light settings): 31 s on 4 vCPUs (Intel Xeon).", "Together these used 40 vCPU-minutes."]}}